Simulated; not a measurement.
{"formula": "Ti2PdZn2", "space_group": "Cmmm", "property": "magnetic moments under pressure", "method": {"name": "r²SCAN, from cells of slightly less and more volume with the shape and atoms relaxed, at 0 K", "program": "dft", "known_error": "In our tests of r²SCAN on three strongly magnetic metals, the net moment's fall with pressure was within 12% of the measured one in two of them, but three times too small in YFe₂, and in 29 crystals whose d ln m/d ln V was 1 or more, another meta-GGA found no magnetic order in half, and typically differed by a factor of two in the rest."}, "notes": ["The remaining notes are on the crystal's structure and ground state.", "r²SCAN can give a metal moments that are too large, or that the real one lacks, and can choose the wrong order."], "caution": "The crystal's structure or ground state is in some doubt; see the notes after the results.", "values": {"log_moment_slope_with_log_volume": 1.14, "hydrostatic_bulk_modulus_GPa": 128}, "structure": {"cell": {"a": 4.154, "b": 12.902, "c": 2.829}, "sites": [["Ti", "4i", 0, 0.1048, 0], ["Pd", "2c", 0.5, 0, 0.5], ["Zn", "4j", 0, 0.2996, 0.5]], "relaxed_in": "r²SCAN", "starting_structure": "a calculated one from the Alexandria database"}, "ground_state": {"method": "r²SCAN", "program": "dft", "energy_above_hull_meV_per_atom": 74, "magnetic_order": "antiferromagnetic", "kind_of_order_is_decided_in_this_method": false}, "notes_on_the_results": {"notes": ["With 2% less and more volume (steps of 0.02 in ln V), and the shape and atoms relaxed, in the same magnetic order, the pressure changes by +2.68 and −2.44 GPa, which is a bulk modulus of 128 GPa. Each 1% of volume changes a by 0.27%, b by 0.32% and c by 0.40%.", "The integral of the spin density's size, which is 0.43 μB per atom, changes by −2.25% when squeezed and by +2.32% when stretched, so d ln m/d ln V is 1.14.", "The remaining notes are on the crystal's structure and ground state.", "The magnetic order is undecided, since the lowest states are too close to rank with confidence."]}, "run_times": {"this_property": ["r²SCAN relaxation in a fixed cell, 7 runs (10 atoms, 600 k-points, spin-polarised): from 33 s (2 steps) to 80 s (3 steps) on 16 vCPUs (Intel Xeon), summing to 6.9 min."]}}